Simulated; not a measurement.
{"fragment": "Mo(CH2CHCHCH2)3", "formula": "MoC12H18", "face": "Mo(110)", "about": "Part of a network of reactions for the thermal atomic layer deposition of Mo on itself. The slab was cut from the crystal at rev-vdW-DF2's lattice (a = 3.149 Å), and is 6.7 Å thick, with its lowest 50% of atoms held. In rev-vdW-DF2's tests of this slab with Cl, CO and an adatom, a finer k-mesh than the energies' moved an energy of adsorption by up to 0.03 eV (1.5%), a wider cell (where the site was the same) by 0.02 eV (0.8%), and more held layers by 0.02 eV (0.9%), where the percentages are of those energies' mean size. ", "method": "Plane-wave PAW DFT. rev-vdW-DF2 made the structures and vibrations, from starts that learned potentials proposed, and r²SCAN+rVV10, optB88-vdW and RPBE are single points on those structures. optB88-vdW is close kin to rev-vdW-DF2, so their agreement shows little, and RPBE has no dispersion, so it binds large fragments too weakly. A star marks what is adsorbed. Each fragment is alone in its cell on a clean face, where a film that grows is crowded and rough. Energies are electronic, with no zero-point energy unless they say so. The slab is Mo100, with its lowest 50 atoms held, in a cell of 1.75 nm² by 25 Å, with a dipole correction. Its k-mesh is 2×2 shifted for structures and 3×3 for energies, which are extrapolated from a Gaussian smearing of 0.2 eV. Each energy had a search for lower electronic states. rev-vdW-DF2's also tested for a magnet, and the other methods have spin only where it found one. Free molecules and solids were relaxed in rev-vdW-DF2 too, in cells and meshes of their own, and each method has one cutoff for them and the slab. Atoms count as bonded within 1.22 times the sum of their covalent radii plus 0.1 Å, and hollows of different stacking aren't told apart. Wavenumbers are with the slab held still, so by the reduced mass the stretch of a bond to one of its atoms is too low, by up to about half where that atom is much the lighter.", "search": "The learned potential PET-MAD relaxed 112 starts, which were made by bringing the free molecule down onto the face, so a form that lies behind a barrier isn't among them. It then tried 96 changes to the lowest. Another learned potential relaxed 144 more starts. DFT relaxed 7 of the proposed structures. Its state came from none of those searches' starts, but from a second search or a saddle's descent.", "known_errors": ["Against 9 binding energies of H, O and small molecules on Ru, Rh and Ir, derived from measurements, the mean absolute error was 0.33 eV (29% of the mean size) in rev-vdW-DF2, 0.49 (43%) in r²SCAN+rVV10, 0.33 (29%) in optB88-vdW and 0.29 (25%) in RPBE. In rev-vdW-DF2, all of them were too strong. RPBE's error is mostly that of NH₃ and two alkanes, which it binds too weakly or not at all. In rev-vdW-DF2, 7 differences between them of over 0.2 eV (0.61 on average) were 25% off, and 100% had the right sign. So rev-vdW-DF2 missed our pass mark (0.2 eV and 25%, with differences under 50% off and 85% right in sign). Trends between faces are barely tested. No measured case had a halogen, a precursor or a large ligand, or was on Mo or a compound.", "In all 26 whole reactions that were checked against tabulated enthalpies (of metal halides, carbonyls and RuO₄), all four methods put the way from the gaseous precursor to the film too far uphill, by a mean 1.6 to 1.9 eV a molecule (47% to 57% of the mean size). Their spread doesn't show this error, and how it's shared among the steps is unknown.", "A random 75 early fragments were searched again, about three times as hard and from another seed. In rev-vdW-DF2 that found a state over 0.1 eV lower (3% of a mean formation energy) in 6 of them, by at most 0.8 eV. The larger ones among them had had about 50 to 65 starts on PET-MAD, where later ones have 112."], "adsorption_energy_eV": {"reaction": "Mo(CH2CHCHCH2)3(g) → Mo(CH2CHCHCH2)3*", "rev-vdW-DF2": -6.94, "r²SCAN+rVV10": -7.72, "optB88-vdW": -6.38, "RPBE": -3.65, "range": "4.07 eV, 66% of their mean size (1.34 eV without RPBE)", "signs": "agree"}, "formation_energy_eV": {"reaction": "Mo(solid) + 12 CH4(g) → Mo(CH2CHCHCH2)3* + 15 H2(g)", "rev-vdW-DF2": 6.98, "r²SCAN+rVV10": 7.75, "optB88-vdW": 7.4, "RPBE": 12.24, "range": "5.26 eV, 61% of their mean size (0.77 eV without RPBE)", "signs": "agree"}, "desorption": {"about": "Whole, by detailed balance with an ideal gas, assuming that every collision sticks with no barrier, on 15 sites a nm². It may react sooner. The adsorbate's atoms vibrate harmonically on a rigid slab, with imaginary modes and those under 50 cm⁻¹ raised to that, which understates the entropy of what is loosely bound.", "°C": [200, 300, 400], "rev-vdW-DF2_zero_point_change_on_adsorbing_eV": -0.46, "free_energy_of_adsorption_at_10_Pa_eV": {"rev-vdW-DF2": [-5.83, -5.51, -5.2], "r²SCAN+rVV10": [-6.61, -6.29, -5.98], "optB88-vdW": [-5.27, -4.95, -4.63], "RPBE": [-2.53, -2.21, -1.9]}, "log10_rate_constant_per_s": {"rev-vdW-DF2": [-58.4, -44.8, -35.3], "r²SCAN+rVV10": [-66.8, -51.7, -41.1], "optB88-vdW": [-52.4, -39.8, -31.0], "RPBE": [-23.3, -15.8, -10.6], "range": [43.5, 35.9, 30.5], "range_without_RPBE": [14.4, 11.9, 10.1]}}, "in_rev-vdW-DF2": {"bonded": "Mo to 4 Mo; C to 3 Mo (×5); H to 1 Mo (×6); C to 1 Mo (×5); C to 2 Mo", "bonds_to_the_slab_Å": {"Mo1–Mo(s)": [2.38, 2.58, 2.86, 2.98], "C2–Mo(s)": [2.37, 2.39, 2.44], "H3–Mo(s)": [2.11], "C5–Mo(s)": [2.17], "C7–Mo(s)": [2.35, 2.51, 2.59], "H8–Mo(s)": [2.07], "C9–Mo(s)": [2.3], "C12–Mo(s)": [2.23, 2.41, 2.51], "H14–Mo(s)": [2.13], "C15–Mo(s)": [2.46], "C19–Mo(s)": [2.51, 2.55], "H21–Mo(s)": [1.94], "C22–Mo(s)": [2.35], "C25–Mo(s)": [2.35, 2.49, 2.63], "H26–Mo(s)": [2.09], "C27–Mo(s)": [2.18], "C29–Mo(s)": [2.36, 2.38, 2.42], "H30–Mo(s)": [2.09]}, "own_bonds_Å": {"C2–H3": 1.15, "C2–C5": 1.47, "C5–C7": 1.45, "C7–H8": 1.15, "Mo1–C9": 2.38, "C7–C9": 1.5, "Mo1–H11": 2.07, "C9–H11": 1.14, "Mo1–C15": 2.34, "C12–C15": 1.52, "Mo1–C17": 2.14, "C15–C17": 1.45, "Mo1–C19": 2.46, "C17–C19": 1.48, "C19–H21": 1.17, "Mo1–C22": 2.41, "C22–C25": 1.5, "C25–H26": 1.15, "C25–C27": 1.45, "C27–C29": 1.47, "C29–H30": 1.15}, "bader_charge_e": -3.03, "bader_charges_e": {"Mo1": 0.73, "C2": -0.42, "C5": -0.17, "C7": -0.29, "C9": -0.35, "C12": -0.44, "C15": -0.23, "C17": -0.21, "C19": -0.34, "C22": -0.34, "C25": -0.28, "C27": -0.17, "C29": -0.42}, "work_function_eV": {"clean": 4.84, "with_it": 3.85}, "d_band_centre_of_the_bonded_atoms_when_clean_eV": -0.2, "largest_move_of_a_slab_atom_Å": 0.16, "wavenumbers_cm-1": "124 130 141 151 171 188 200 202 229 236 242 249 279 311 313 323 326 337 341 360 370 425 442 459 482 483 508 515 517 539 596 602 627 655 664 690 699 701 703 807 852 866 884 973 978 979 1005 1013 1031 1040 1044 1070 1075 1078 1081 1088 1095 1103 1128 1138 1152 1153 1215 1217 1219 1268 1274 1284 1295 1298 1318 1331 1350 1364 1413 2147 2403 2422 2432 2444 2481 2535 2609 2743 2767 2846 2942 2968 2982 3000 3019 3039 3052", "poses_and_their_eV_above_it_on_the_structures_mesh": [["Mo to 4 Mo; C to 3 Mo (×5); H to 1 Mo (×6); C to 1 Mo (×5); C to 2 Mo", 0.0], ["Mo to 4 Mo; C to 3 Mo (×5); H to 1 Mo (×7); C to 1 Mo (×6)", 0.28], ["Mo to 4 Mo; C to 2 Mo (×3); H to 1 Mo (×6); C to 1 Mo (×4); C to 3 Mo (×3)", 0.71], ["Mo to 3 Mo; C to 3 Mo (×2); H to 1 Mo (×5); C to 1 Mo (×3); C to 2 Mo", 3.58], ["Mo to 1 Mo; C to 3 Mo (×2); H to 1 Mo (×4); C to 1 Mo (×2); C to 2 Mo (×3)", 4.24], ["Mo to 3 Mo; C to 2 Mo (×3); H to 1 Mo (×3); C to 1 Mo (×2); C to 3 Mo (×2)", 4.45]], "structure_Å": "Mo1 0.00 0.00 1.96; C2 -5.95 0.62 1.78; H3 -6.04 -0.50 2.05; H4 -6.83 1.14 2.24; C5 -4.68 1.22 2.23; H6 -4.69 2.06 2.93; C7 -3.44 0.52 1.92; H8 -3.51 -0.61 2.04; C9 -2.11 1.03 2.37; H10 -2.18 2.00 2.89; H11 -1.68 0.29 3.12; C12 2.98 -1.98 1.78; H13 4.01 -1.65 2.12; H14 2.93 -3.08 2.08; C15 1.94 -1.17 2.53; H16 2.44 -0.42 3.17; C17 0.70 -1.68 3.09; H18 0.51 -1.64 4.17; C19 -0.23 -2.43 2.22; H20 -1.13 -2.75 2.77; H21 0.33 -3.43 1.95; C22 1.18 2.05 2.42; H23 2.15 1.69 2.79; H24 0.43 2.01 3.24; C25 1.27 3.46 1.92; H26 2.32 3.91 2.05; C27 0.21 4.39 2.22; H28 -0.59 4.12 2.91; C29 0.35 5.78 1.76; H30 1.37 6.24 2.03; H31 -0.43 6.44 2.21; Mo(s) -0.87 -1.19 0.09; Mo(s) -1.83 1.49 0.13; Mo(s) 1.90 -1.03 0.08; Mo(s) 0.96 1.55 0.13; Mo(s) -4.55 1.50 0.09; Mo(s) -6.33 -1.05 0.04; Mo(s) -7.29 1.53 0.02; Mo(s) -3.56 -1.12 0.02; Mo(s) 2.79 -3.63 0.03; Mo(s) 4.56 -1.11 0.04; Mo(s) 0.03 -3.65 0.04; Mo(s) 0.01 4.14 0.06; Mo(s) 2.80 4.01 0.03; Mo(s) -0.95 6.71 0.02; Mo(s) 1.82 6.62 0.03"}, "doubts": ["Some of these results are doubtful; see the notes after them."], "notes_on_the_results": {"doubts": ["In DFT 1 of its 7 starts didn't stay whole, and the lowest of those became Mo(CH2CHCHCH2)2(CH2CHCHCH)* + H*, so this minimum may be a high and short-lived one, whose energy is no guide to how strongly the face binds it."]}, "run_times": ["a search for a fragment's poses with the learned potential PET-MAD (131 atoms): 1,728 s on 16 vCPUs (Intel Xeon).", "relaxations with a learned potential, and not DFT (131 atoms): 26 s on one shared H100.", "rev-vdW-DF2 relaxation of a slab, 8 runs (100 to 131 atoms): 112 to 1,306 s each on 16 vCPUs (AMD EPYC, Intel Xeon).", "rev-vdW-DF2 single point on a slab, with a search for lower electronic states, 3 runs (100 to 131 atoms): 64 to 834 s each on 16 vCPUs (AMD EPYC, Intel Xeon).", "r²SCAN+rVV10 single point on a slab, with a search for lower electronic states, 2 runs (100 to 131 atoms): 253 to 1,000 s each on 16 vCPUs (AMD EPYC, AMD EPYC 9755).", "optB88-vdW single point on a slab, with a search for lower electronic states, 2 runs (100 to 131 atoms): 78 to 258 s each on 16 vCPUs (AMD EPYC, AMD EPYC 9755).", "RPBE single point on a slab, with a search for lower electronic states, 2 runs (100 to 131 atoms): 63 to 211 s each on 16 vCPUs (AMD EPYC, AMD EPYC 9755).", "rev-vdW-DF2 force constants of an adsorbate by finite differences in the DFT code, 6 runs (131 atoms): 1,788 to 3,094 s each on 16 vCPUs (AMD EPYC 9755, Intel Xeon 6975P-C)."]}